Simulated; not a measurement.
{"compound": "Cr(C11H11)2", "formula": "C22H22Cr", "g_per_mol": 338.4, "ligands_with_charges_guessed_from_their_bond_lengths": {"C11H11": "Cc1ccc(C)[c-]2cccc12, bound by 5 C"}, "crystal": "The start is a measured structure (at 173 K, Meredith et al., 2008, doi:10.1021/om800473z; COD 4071919). As it's used here, it's in Cc and is made of molecules, with 4 C22H22Cr in a primitive cell.", "method": "Plane-wave PAW DFT in VASP 6.6.1, at 520 eV, without spin–orbit coupling. rev-vdW-DF2 relaxed the crystal, with its cell and in its starting symmetry unless a mode at Γ proved clearly unstable, and the free molecule. r²SCAN-D4, r²SCAN+rVV10 and, in all but the dearest crystals, PBE0-D4 are single points on those structures. The compound is taken to stay this crystal and to evaporate whole: melting, other crystal forms, the loss of a ligand and decomposition weren't calculated, so a value doesn't show that it can be sublimed. Each molecule is in a cube that keeps it over 9 Å from its images, with a dipole correction. The crystal's k-mesh is 2×2×2 for its energies, in a primitive cell of 11.9×11.9×12.6 Å, and repeats over at least 10.5 Å for its relaxation. This crystal has no PBE0-D4, as it would probably have taken over 10 hours on the one machine of 32 CPUs that a run has. No larger or smaller molecule was tried in the vapour. Its vibrations weren't calculated, so it has no vapour pressure, and the crystal's stability is untested.", "known_errors": ["In a check against measurements, rev-vdW-DF2 met our marks for enthalpies and temperatures, but missed our mark for changes between like compounds. They're mostly halides, carbonyls, cyclopentadienyls and β-diketonates, with no amide or alkoxide. Some vibrations, single points and gases' shapes were redone after its first scores.", "On 69 measured crystals the enthalpy's mean error was 13% in rev-vdW-DF2, 13% in r²SCAN-D4, 19% in r²SCAN+rVV10 and 11% in PBE0-D4, with biases of +8%, +3%, +17% and +3%. Part of that is the measurements', as two of one compound differ by 13% on average, in the 39 that have several. In rev-vdW-DF2 the change between 92 like pairs was off by 14 kJ/mol (81% of its mean size), with the right sign in 40 of the 53 changes of 10 kJ/mol or more.", "On 29, the kelvins at which a measured pressure is reached were off by 8%, 12%, 8% and 12%, in that order of methods, and the pressures by a mean 1.0, 1.6, 1.0 and 1.7 powers of ten. For the 16 metal-organics, hypothetical packings included, log10 of the calculated pressure over the measured one averaged +1.2, +1.9, +0.1 and +2.4, and 9 M(acac)3's entropies of sublimation were 12 to 20% too high, which r²SCAN+rVV10's high enthalpies offset.", "Hypothetical packings were off by 24% in 25 enthalpies and 15% in 6 temperatures, in rev-vdW-DF2. The worst temperature, ZrBr4's, was off by -44%.", "A second DFT program, our DFT code, repeated 44 early crystals' static energies on the same structures. It differed by a mean 1.5% in r²SCAN+rVV10, but was always lower in rev-vdW-DF2: by 4 to 7% for compounds with carbon, and by up to 18% for halides.", "In small crystals, 680 eV (six tested) or finer grids (five) moved the static energies by 0.6% at most. Another 3 Å on the least vacuum and the mesh's least repeat (eleven) moved them by up to 0.3%, or 2% in SbI3. A larger cell for the vibrations moved six crystals' entropies by up to 1.6%, and their lowest optical modes by up to 7%, but in 39 whose first cell had forces of over 0.04 eV/Å it moved the entropy by up to 6%, and in 17 of those a low mode by 10 to 58%. ", "For a random 30 early molecules of over 35 atoms, a longer search of the gas's shapes, from another seed, gained at most 0.6 kJ/mol (0.3% of the static energy). "], "spin": {"net_unpaired_electrons": "2", "about": "The lowest that was found in r²SCAN, for the molecule in its starting shape. It's held in both phases, with the crystal's molecules parallel.", "others_in_kJ_per_mol_above_it": {"4": 48, "0": 106}}, "sublimation": [{"change": "Cr(C11H11)2, crystal → Cr(C11H11)2, gas", "static_energy_kJ_per_mol": {"rev-vdW-DF2": 126.7, "r²SCAN-D4": 114.4, "r²SCAN+rVV10": 130.9, "range": "16.5 kJ/mol, 13% of their mean size"}, "enthalpy_at_298_K_kJ_per_mol_guessed_as_2RT_less": {"rev-vdW-DF2": 121.7, "r²SCAN-D4": 109.4, "r²SCAN+rVV10": 126.0, "range": "16.6 kJ/mol, 14% of their mean size"}}], "parts_of_the_first_static_energy_kJ_per_mol": {"parting_the_rigid_molecules_in_rev-vdW-DF2": 129.1, "their_relaxing_in_the_gas_in_rev-vdW-DF2": -2.4, "the_D4_term_of_r²SCAN-D4": 77.7}, "in_rev-vdW-DF2": {"mean_bonds_Å": {"measured": {"Cr–C": 2.174}, "relaxed_crystal": {"Cr–C": 2.159}, "gas": {"Cr–C": 2.158}}, "crystal": {"density_g_per_cm3": 1.366, "short_contacts_between_molecules_Å": {"C···H": 2.49, "H···H": 2.11, "C···C": 3.47, "Cr···C": 4.12}, "space_group": "Cc", "hall_symbol": "C -2yc", "cell_Å_and_degrees": [15.351, 18.15, 12.554, 90.0, 109.834, 90.0], "fractional_sites": "Cr 0.0990 0.0792 0.0998; Cr 0.4624 0.1751 0.1731; C 0.5112 0.6279 0.3512; C 0.4309 0.5934 0.2752; C 0.3896 0.7153 0.0199; C 0.4586 0.7564 0.1030; C 0.5994 0.6097 0.3539; C 0.9354 0.0406 0.1978; C 0.4114 0.6634 0.9522; C 0.5520 0.7481 0.1208; C 0.1856 0.1441 0.4338; C 0.8518 0.0029 0.1181; C 0.8398 0.1196 0.8636; C 0.6254 0.7915 0.2073; C 0.1547 0.9751 0.1615; C 0.1515 0.1110 0.9714; C 0.1864 0.0272 0.2530; C 0.0549 0.9719 0.1252; C 0.5532 0.5998 0.9210; C 0.6669 0.6696 0.0536; C 0.1072 0.0546 0.2767; C 0.0253 0.0205 0.1974; C 0.5071 0.6530 0.9678; C 0.5776 0.6960 0.0514; C 0.5775 0.1188 0.9550; C 0.6535 0.1519 0.0405; C 0.6044 0.9966 0.1917; C 0.6668 0.0371 0.2827; C 0.4870 0.1410 0.9348; C 0.6423 0.2076 0.1100; C 0.5094 0.0055 0.1587; C 0.6369 0.0884 0.3441; C 0.4058 0.1081 0.8437; C 0.7215 0.2425 0.2013; C 0.4426 0.9632 0.0632; C 0.7016 0.1308 0.4414; C 0.4136 0.2797 0.1072; C 0.3908 0.1443 0.2822; C 0.3887 0.2276 0.0152; C 0.5132 0.2815 0.1566; C 0.3836 0.0861 0.2010; C 0.4869 0.1537 0.3485; C 0.4724 0.1985 0.0045; C 0.5500 0.2318 0.0926; C 0.4756 0.0579 0.2201; C 0.5395 0.0997 0.3126; H 0.5026 0.6701 0.4093; H 0.8629 0.1097 0.2779; H 0.3168 0.7246 0.0097; H 0.4372 0.7960 0.1551; H 0.2279 0.1689 0.3874; H 0.2305 0.1023 0.4902; H 0.6693 0.6873 0.4854; H 0.7876 0.0211 0.1308; H 0.8577 0.9426 0.1296; H 0.8449 0.0135 0.0290; H 0.7716 0.1227 0.8740; H 0.8604 0.0612 0.8659; H 0.8319 0.1399 0.7777; H 0.5959 0.8274 0.2569; H 0.6644 0.8262 0.1668; H 0.6766 0.7548 0.2667; H 0.1986 0.9419 0.1283; H 0.2042 0.0818 0.9475; H 0.2581 0.0429 0.2967; H 0.5106 0.4374 0.0575; H 0.5198 0.5582 0.8580; H 0.2339 0.1911 0.1060; H 0.5911 0.0742 0.9041; H 0.7235 0.1320 0.0524; H 0.6324 0.9574 0.1455; H 0.7412 0.0275 0.3046; H 0.4253 0.0575 0.8093; H 0.3768 0.1475 0.7734; H 0.3488 0.0949 0.8755; H 0.2888 0.7219 0.2008; H 0.7168 0.2315 0.2856; H 0.2203 0.8031 0.1920; H 0.4784 0.9275 0.0205; H 0.3969 0.0008 0.9992; H 0.3970 0.9282 0.0935; H 0.7738 0.1262 0.4442; H 0.6983 0.1103 0.5229; H 0.6828 0.1898 0.4369; H 0.3654 0.3131 0.1331; H 0.3336 0.1744 0.2944; H 0.3185 0.2126 0.9630; H 0.5531 0.3156 0.2279; H 0.3199 0.0658 0.1388; H 0.5144 0.1945 0.4150"}, "gas": {"Cr(C11H11)2": {"search": "The learned potential OrbMol-v2 relaxed 24 shaken starts, with any groups turned, and no other isomer tried. DFT relaxed the shape that it has in the crystal's start, and the potential's lowest. They ended within 0.3 kJ/mol. One ring was then turned halfway to its next atom and it was relaxed again, which gained under 0.3 kJ/mol, if anything.", "ligand_atoms_at_bonding_distance": "Cr has 10 C", "dipole_D_in_r²SCAN": 0.05, "structure_Å": "Cr -0.039 -0.895 0.750; C -1.698 2.437 -0.436; C -1.841 1.634 -1.597; C 1.838 0.764 -2.248; C 1.989 1.760 -1.247; C -1.664 1.899 0.836; C -1.959 0.258 -1.535; C 1.722 -0.579 -1.943; C 2.034 1.454 0.100; C -1.554 2.738 2.075; C -2.130 -0.598 -2.754; C 1.601 -1.645 -2.991; C 2.213 2.496 1.163; C -1.752 -1.755 1.609; C 1.590 -1.976 1.518; C -1.644 -0.398 2.076; C -1.902 -1.724 0.175; C 1.531 -2.195 0.097; C 1.802 -0.569 1.746; C -1.776 0.480 0.946; C -1.929 -0.342 -0.240; C 1.756 -0.939 -0.562; C 1.917 0.078 0.462; H -1.613 3.521 -0.555; H -1.857 2.122 -2.576; H 1.814 1.074 -3.297; H 2.072 2.806 -1.555; H -0.738 2.385 2.729; H -2.480 2.685 2.673; H -1.366 3.793 1.829; H -2.072 0.002 -3.673; H -3.103 -1.118 -2.742; H -1.353 -1.379 -2.803; H 1.479 -1.211 -3.993; H 0.742 -2.309 -2.793; H 2.497 -2.290 -3.004; H 2.225 3.507 0.732; H 3.156 2.344 1.714; H 1.400 2.449 1.906; H -1.765 -2.644 2.234; H 1.530 -2.746 2.284; H -1.504 -0.092 3.110; H -2.016 -2.590 -0.473; H 1.363 -3.152 -0.391; H 1.899 -0.087 2.717"}}}, "run_times": ["r²SCAN single point on a molecule, to choose its spin, in VASP, 3 runs (45 atoms): 119 to 185 s each on 16 vCPUs (AMD EPYC, Intel Xeon).", "rev-vdW-DF2 relaxation of a crystal and its cell in VASP (180 atoms): 4,416 s on 16 vCPUs (Intel Xeon).", "single points on a crystal, up to r²SCAN+rVV10, in VASP (180 atoms): 6,691 s on 16 vCPUs (AMD EPYC).", "rev-vdW-DF2 single point on a molecule in its crystal's shape, in VASP, 2 runs (45 atoms): 486 to 488 s each on 16 vCPUs (AMD EPYC, Intel Xeon).", "a search of a molecule's shapes, with the learned potential OrbMol-v2 (45 atoms): 122 s on 8 vCPUs (Intel Xeon).", "rev-vdW-DF2 relaxation of a molecule in VASP, 3 runs (45 atoms): 1,718 to 2,301 s each on 16 vCPUs (AMD EPYC, Intel Xeon).", "single points on a molecule, up to r²SCAN+rVV10, in VASP (45 atoms): 1,064 s on 16 vCPUs (Intel Xeon).", "single points on a molecule, up to PBE0, in VASP (45 atoms): 687 s on 16 vCPUs (Intel Xeon)."]}